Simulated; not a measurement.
{"formula": "CaAu4Sb", "space_group": "F-43m", "property": "relaxed structure and formation energy", "method": {"name": "r²SCAN", "program": "dft", "known_error": "On alloys and other crystals with few anions or none in our tests, it missed measured formation enthalpies by 0.05 eV per atom and volumes by 1.5% on average. Its competing phases and elements may have used any of our builds. Put on one zero, their energies agreed within 0.13 meV per atom in nine of ten, but about one magnetic run in fifty ended in another state."}, "notes": ["A learned potential took the relaxation's first steps, and DFT finished it. No distortion of lower symmetry was looked for, except any that an order of spins or orbitals brings, so the crystal may be unstable against one.", "The values with spin–orbit coupling rest on a further run, with no atom moved. All the others leave it out.", "The hull is built from a list of measured and predicted phases of these elements, in the same method. Most of those were relaxed by a learned potential and then loosely by DFT, which in a few left the potential's cell as it was.", "In our tests the cohesive energies of 22 transition metals missed by 0.4 eV per atom on average, and a compound carries its elements' errors in proportion.", "The states at the Fermi level are averaged over about 0.1 eV.", "The formation energy is relative to fcc Ca, fcc Au and rhombohedral Sb.", "Our list of phases has no other structure of this formula, so none was compared."], "structure": {"cell": {"a": 7.943}, "sites": [["Ca", "4a", 0, 0, 0], ["Au", "16e", 0.6253, 0.6253, 0.6253], ["Sb", "4c", 0.25, 0.25, 0.25]], "relaxed_in": "r²SCAN", "before_relaxation": {"source": "a calculated one from the Alexandria database", "space_group": "F-43m", "cell": {"a": 8.013}, "sites": [["Ca", "4a", 0, 0, 0], ["Au", "16e", 0.6253, 0.6253, 0.6253], ["Sb", "4c", 0.25, 0.25, 0.25]]}}, "values": {"formation_energy_eV_per_atom": -0.401, "energy_above_hull_meV_per_atom": 64, "cohesive_energy_eV_per_atom": 3.45, "band_gap_eV": 0.0, "states_at_fermi_level_per_eV_per_atom": 0.4, "unenhanced_sommerfeld_coefficient_mJ_per_K2_per_mol_of_atoms": 0.95, "density_g_per_cm3": 12.59, "volume_Å3_per_atom": 20.88, "magnetic_order": "none", "formation_energy_with_spin_orbit_eV_per_atom": -0.403, "band_gap_with_spin_orbit_eV": 0.0, "states_at_fermi_level_with_spin_orbit_per_eV_per_atom": 0.42, "dimensions_of_bonding": 3, "is_polar": false, "nearest_neighbours_Å": {"Au–Au": 2.8, "Au–Sb": 3.29, "Ca–Au": 3.29}, "neighbours": {"Ca": "12 Au at 3.29 Å and 4 Sb at 3.44 Å", "Au": "6 Au (3 at 2.80 and 3 at 2.82 Å), 3 Ca at 3.29 Å and 3 Sb at 3.29 Å [icosahedron]", "Sb": "12 Au at 3.29 Å and 4 Ca at 3.44 Å"}, "lowest_mixture_of_other_formulas": [{"formula": "CaAu6", "space_group": "C2/c", "share_of_atoms": 0.636, "formation_energy_eV_per_atom": -0.388, "structure_is_from": "OQMD"}, {"formula": "CaAuSb", "space_group": "P6_3mc", "share_of_atoms": 0.227, "formation_energy_eV_per_atom": -0.924, "structure_is_from": "OQMD"}, {"formula": "AuSb2", "space_group": "Pa-3", "share_of_atoms": 0.136, "formation_energy_eV_per_atom": -0.059, "structure_is_from": "the Materials Project"}], "energy_above_that_mixture_meV_per_atom": 64}, "notes_on_the_results": {"notes": ["The relaxed crystal is itself among the listed phases, one built by analogy with a form of CaAu₄Bi.", "No lower state came from starting with parallel or opposed spins."]}, "run_times": {"relaxation_and_ground_state": ["The learned potential PET-MAD, first guess at the structure, which DFT may not use (6 atoms): 13 s on 4 vCPUs (AMD EPYC).", "r²SCAN single point, 9 runs: from 7 s (6 atoms, 432 k-points, light settings) to 37 s (12 atoms, 216 k-points, spin-polarised, light settings) on 4 vCPUs (AMD EPYC), summing to 1.8 min.", "r²SCAN single point (12 atoms, 256 k-points, spin-polarised, light settings): 16 s on 16 vCPUs (AMD EPYC).", "r²SCAN relaxation (6 atoms, 7×7×7 k-mesh, 4 steps): 11 s on 4 vCPUs (AMD EPYC).", "r²SCAN single point with band energies (6 atoms, 7×7×7 k-mesh, bands at 72 k-points): 12 s on 4 vCPUs (AMD EPYC).", "r²SCAN single point with density of states (6 atoms, 5×5×5 k-mesh, 10×10×10 k-mesh for the density of states): 10 s on 4 vCPUs (AMD EPYC).", "r²SCAN+SOC single point with density of states (6 atoms, 5×5×5 k-mesh, 10×10×10 k-mesh for the density of states): 8 s on 16 vCPUs (AMD EPYC).", "Together these used 17 vCPU-minutes."]}}